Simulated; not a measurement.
{"formula": "MgAl2O4", "space_group": "Cmcm", "property": "point defect", "of": {"defect": "O vacancy", "site": ["O", "8f", 0, 0.2699, 0.6101]}, "method": {"name": "r²SCAN supercell at one k-point, searched from several starting structures in PBEsol, corrected for its size, and set against HSE06's band edges", "program": "VASP 6.6.1, with our DFT code for the band edges and the permittivity, and pydefect 0.10.1 for the correction", "known_error": "Seven anion vacancies' levels were 0.6 eV from measured ones on average; formation energies were 0.5 eV off for Schottky and Frenkel pairs, nearly all in halides, and a like calculation of neutral oxygen vacancies was 0.8 eV off."}, "notes": ["The remaining notes are on the crystal's structure and ground state.", "The gap in r²SCAN is typically 20 to 30% too narrow, by our tests."], "caution": "Some of these results are doubtful; see the notes after them.", "structure": {"cell": {"a": 2.775, "b": 9.17, "c": 9.372}, "sites": [["Mg", "4c", 0, 0.1113, 0.25], ["Al", "8f", 0, 0.3656, 0.0731], ["O", "4a", 0, 0, 0], ["O", "4c", 0, 0.4518, 0.25], ["O", "8f", 0, 0.2699, 0.6101]], "relaxed_in": "r²SCAN", "starting_structure": "a calculated one from the Open Quantum Materials Database"}, "values": {"host_band_gap_eV": 7.12, "stable_charges": [2, 1, 0], "further_charges_may_be_stable": true, "transition_levels": [{"charges": "+2/+1", "above_valence_band_eV": 3.55, "below_conduction_band_eV": 3.57}, {"charges": "+1/0", "above_valence_band_eV": 4.06, "below_conduction_band_eV": 3.06}], "formation_energy_with_fermi_level_at_valence_band_top_eV": {"+2": -5.78, "+1": -2.23, "0": 1.83}, "formation_energy_with_fermi_level_in_mid_gap_eV": 1.33, "growth_for_these_energies": {"favours_the_defect": "most", "chemical_potentials_from_elements_at_0_K_eV": {"O": -5.51}, "in_equilibrium_with": ["the phases into which the crystal would decompose, in its place", "elemental Al", "solid MgO from the Materials Project"]}, "opposite_growth": {"chemical_potentials_from_elements_at_0_K_eV": {"O": -1.1}, "in_equilibrium_with": ["the phases into which the crystal would decompose, in its place", "O₂ gas at 1000 K and 1 bar"], "adds_to_formation_energy_eV": 4.42}, "unpaired_electrons": {"+2": 0, "+1": 1, "0": 0}, "capture_of_a_carrier": {"charge_before": 2, "captures": "electron", "zero_phonon_line_eV": 3.57, "relaxation_energy_eV": 1.73, "mean_phonon_energy_meV": 72, "huang_rhys_factor": 23.8, "classical_barrier_to_nonradiative_capture_eV": 0.49, "emission_peak_if_radiative_eV": 1.85, "emission_width_at_300_K_eV": 0.88}}, "ground_state": {"method": "r²SCAN", "program": "our DFT code", "energy_above_hull_meV_per_atom": 97, "magnetic_order": "none"}, "notes_on_the_results": {"notes": ["Charges from +2 to 0 were calculated, in a supercell of 112 atoms whose images lie 10.7 Å apart. There, at one mean-value k-point, away from Γ, VASP relaxed eight defect structures with PBEsol, and then, with r²SCAN, the best at each charge that the defect held. A relaxation stops, often at its first step in the second functional, once it is predicted to gain under 4 meV more in the first or 8 meV in the second, and that gain is counted. One that runs out of steps may have up to 50 meV left. The size correction (after Kumagai and Oba) uses a static permittivity of 11.5 to 18.4 by axis. Of three sites it is on the one that is lowest at a charge of +2, by 0.28 and 1.04 eV in PBEsol. Its other charges were started only there, and on another site its levels may differ.", "Aligned by the mean electrostatic potential, HSE06's valence-band top lies 0.93 eV below r²SCAN's, and its conduction-band bottom 0.04 eV above r²SCAN's, whose gap is 6.15 eV with the supercell's settings. Unless it is said below, a deep level stays put while those edges move, so its depth changes by that edge's shift.", "At a charge of +2, its 3 nearest Al (at first 1.89 to 1.93 Å away) move about 0.2 Å outwards, and its 2 nearest Mg (at first 2.20 Å away) move about 0.25 Å outwards. At a charge of +1, with one unpaired electron, its 3 nearest Al (at first 1.89 to 1.93 Å away) move about 0.1 Å outwards, and its 2 nearest Mg (at first 2.20 Å away) move about 0.1 Å outwards. At a charge of 0, its 3 nearest Al (at first 1.89 to 1.93 Å away) move about 0.05 Å inwards, and its 2 nearest Mg (at first 2.20 Å away) move about 0.05 Å outwards.", "These energies put the crystal 55 meV per atom above its competing phases of other formulas, so it is taken as level with them, which narrows the chemical potentials' range or fixes them.", "At a charge of +2 the defect can capture an electron from the conduction-band bottom, which frees 3.57 eV. The atoms then move, by 1.9 amu^½ Å in mass-weighted distance, and give 1.73 eV to phonons, so the emission peaks at 1.85 eV. Of that relaxation, 0.48 eV is the correction for the cell's size, mostly for the ions' polarisation beyond it. The motion and its forces are only those within the cell. By the forces that set off that motion, the phonons' mean energy is 72 meV, and so the Huang–Rhys factor is 24. That makes the band 0.83 eV wide at half its height in the cold, and 0.88 eV at 300 K. The two states' parabolas cross 0.49 eV up, which is the classical barrier to capture without light. Any error in HSE06's gap passes into these energies. Stiff modes rule the phonons' mean energy, so the Huang–Rhys factor is a lower bound. In our tests in GaN, this method's emission peaks were 0.15 to 0.9 eV too low.", "No run was made at a negative charge, since the search stops where PBEsol shows no level of the defect's own for more electrons, so such a state isn't ruled out.", "O₂ is taken as no richer than at 1000 K and 1 bar, and all else is at 0 K. With the Fermi level less than 2.89 eV above the valence-band top its energy is below zero, so it would form until it had pushed the Fermi level back. No growth is in equilibrium with so unstable a crystal. Its own atoms' chemical potentials are on average 0.06 eV higher than those that are used, and one element's may be several times that, which would shift the formation energies, but not the levels.", "HSE06 often makes so wide a gap too narrow, by a few tenths of an eV or, in the widest, by over 2 eV, so levels may lie further from one edge or both than is given, and one just inside the true gap may be missed. The edges' error also passes into the formation energies of charged states, and of those with a shallow or localised carrier.", "The remaining notes are on the crystal's structure and ground state.", "The crystal lies 97 meV per atom above another structure of this formula, a measured one (COD 9005807) in space group Fd-3m."]}, "run_times": {"this_property": ["Our DFT code, r²SCAN single point (14 atoms, 80 k-points): 6 s on 4 vCPUs (AMD EPYC).", "Our DFT code, HSE06 single point with band energies (14 atoms, 40 k-points, bands at 3 k-points): 22 s on 16 vCPUs (AMD EPYC).", "Our DFT code, r²SCAN single point with band energies (14 atoms, 225 k-points, bands at 4 k-points): 14 s on 4 vCPUs (Intel Xeon).", "Our DFT code, r²SCAN DFPT Γ-point phonons, permittivity and Born charges with their ground state (14 atoms, 80 k-points, further k-points of its own for the field's response): 14 s on 16 vCPUs (AMD EPYC).", "pydefect, finite-size charge corrections, 10 runs: 1 to 2 s each on 4 vCPUs (AMD EPYC), summing to 18 s.", "Its runs, timed or not, include those on the perfect crystal, and any on an element, but not those behind its hull of competing phases."]}}